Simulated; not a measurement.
{"material": "amorphous Bi₅₅Zr₂₃Ta₂₂ oxide", "nominal_atomic_percent": {"Bi": 19.4, "O": 64.73, "Ta": 7.76, "Zr": 8.11}, "how_its_cells_were_made": "The learned potential PET-MAD-S 1.6 cooled 6 melts of about 101 atoms (starting temperature 3600 to 4500 K) at 79 to 99 K/ps, with its pressure corrected to DFT's, to 45% of their starting temperature, and then to 300 K in a few ps. VASP, in r²SCAN+rVV10 without spin, then relaxed each glass's atoms and volume at 0 K. Springs kept the hot anions from pairing. So fast a quench leaves more disorder than a real glass has, and the composition may really crystallise or unmix.", "cell": "Number 5 of 6. One cell's values scatter about the glass's.", "atoms_in_the_cell": {"Bi": 20, "O": 66, "Ta": 8, "Zr": 8}, "structure": {"method": "A learned potential's quench, last relaxed in r²SCAN+rVV10 by our DFT code.", "cubic_cell_side_angstrom": 11.733, "positions_angstrom": {"Bi": [[8.69, 11.26, 3.07], [6.93, 4.13, 8.44], [6.23, 0.95, 7.79], [9.83, 7.2, 8.96], [11.17, 2.01, 3.26], [2.68, 1.26, 9.91], [7.72, 9.6, 6.21], [2.22, 9.1, 4.2], [4.13, 9.62, 7.0], [7.14, 3.48, 4.51], [11.53, 7.48, 0.06], [4.01, 3.17, 5.97], [8.89, 4.73, 0.26], [1.44, 6.78, 6.86], [3.14, 7.0, 10.15], [1.83, 5.5, 3.72], [6.56, 7.36, 10.8], [1.36, 9.74, 9.63], [11.01, 3.45, 9.34], [0.69, 11.02, 1.19]], "O": [[11.62, 4.79, 4.66], [7.79, 11.6, 0.57], [3.22, 8.04, 5.75], [0.99, 7.29, 4.84], [10.74, 0.34, 1.92], [4.21, 10.15, 4.45], [11.66, 6.49, 2.48], [5.17, 2.93, 7.94], [1.49, 3.0, 1.37], [9.89, 4.14, 2.29], [4.12, 2.02, 0.82], [1.18, 3.15, 10.35], [4.76, 6.23, 11.58], [10.91, 6.79, 6.98], [11.05, 9.75, 11.73], [6.21, 4.72, 1.78], [5.65, 4.77, 5.56], [2.82, 3.13, 3.9], [7.65, 9.09, 4.12], [4.09, 0.78, 5.99], [7.7, 2.24, 9.03], [9.17, 10.98, 5.26], [8.89, 6.65, 2.54], [6.4, 11.14, 5.74], [8.54, 9.21, 1.59], [9.03, 1.57, 3.84], [6.16, 6.86, 3.6], [3.04, 5.45, 5.64], [8.34, 11.61, 7.58], [3.72, 3.92, 10.61], [7.5, 2.25, 6.27], [3.63, 6.89, 3.35], [11.41, 0.93, 5.12], [11.43, 10.39, 7.81], [10.62, 1.05, 7.64], [4.13, 0.56, 2.8], [9.93, 3.16, 5.77], [6.55, 0.08, 3.09], [4.9, 10.67, 0.39], [9.36, 2.81, 11.41], [5.66, 8.05, 6.41], [6.66, 2.23, 0.58], [0.02, 7.72, 9.62], [9.17, 4.73, 7.92], [5.9, 10.21, 8.37], [9.26, 5.75, 5.04], [9.32, 9.47, 9.16], [2.04, 8.44, 11.26], [1.27, 0.23, 11.13], [0.16, 4.38, 7.6], [3.6, 4.59, 1.44], [1.54, 5.8, 11.54], [5.43, 2.28, 4.45], [9.54, 0.08, 10.36], [7.03, 9.46, 10.78], [6.08, 0.46, 10.23], [10.44, 5.27, 10.5], [1.74, 0.87, 8.09], [1.52, 0.82, 2.79], [2.57, 8.49, 8.32], [6.83, 4.42, 10.62], [1.66, 10.34, 5.78], [6.31, 7.71, 1.19], [9.25, 7.73, 11.19], [3.5, 10.86, 9.64], [4.8, 8.4, 10.12]], "Ta": [[10.35, 4.87, 6.45], [2.87, 2.05, 2.42], [9.86, 11.2, 8.6], [5.05, 0.09, 4.52], [2.2, 4.12, 11.71], [5.31, 10.4, 10.2], [10.32, 5.58, 3.4], [7.59, 7.94, 2.66]], "Zr": [[0.66, 0.07, 6.66], [4.81, 6.69, 5.19], [7.98, 1.44, 10.97], [5.32, 3.78, 0.21], [4.93, 6.24, 1.91], [5.68, 0.48, 1.26], [8.95, 9.86, 11.42], [9.32, 1.23, 5.97]]}}, "density": {"method": "The volume that VASP's r²SCAN+rVV10 gave after the learned potential's quench.", "known_error": "It was 4% from the measured density (root mean square) in 45 oxide glasses and dense films.", "g_per_cm3": 7.62}, "thermal_conductivity": {"method": "Calculated by the harmonic theory of Allen and Feldman, in r²SCAN+rVV10 without spin, by our plane-wave PAW DFT code. That relaxed the cell's atoms again at its volume, to 0.003 eV/Å, and found its force constants by perturbation theory, at 500 eV and Γ. They were interpolated to 4×4×4 wavevectors, with the long-ranged forces of the Born charges. A mode's diffusivity sums its couplings to the others by the heat flux, and we gave that sum's delta function a Gaussian's standard deviation of 0.89 meV, which is four spacings of the lower half of the modes. The modes have Bose–Einstein statistics, and the structure is frozen at every temperature. Anharmonicity, the long free paths of sound waves, any electrons' heat and a film's interfaces are left out.", "known_error": "It usually reads low, and it failed its check on films. For about 55 bulk oxide glasses at room temperature, it gave a median 0.8 of the measured value, and 0.65 to 1.1 for eight in ten. About a quarter of those were measured as diffusivities, which we multiplied by our own heat capacities. For 19 oxide and nitride films the median was 0.8 too, but that range was 0.5 to 1.6, and it predicted the changes between one laboratory's films no better than assuming none. In–Zn and In–Ga–Zn oxides read 0.45 to 0.75, and no oxide of Hf or Zr could be checked. Other temperatures are nearly unchecked, and the cold values can be much lower still, as Si₃N₄'s was at 100 K.", "cautions": ["Some of these results are doubtful; see the notes after them."], "at_300_k_w_per_m_k": 0.637, "along_x_y_and_z_at_300_k_w_per_m_k": [0.61, 0.652, 0.649], "by_temperature_w_per_m_k": {"100 K": 0.336, "150 K": 0.454, "200 K": 0.538, "250 K": 0.596, "300 K": 0.637, "400 K": 0.686, "500 K": 0.713, "600 K": 0.729}, "notes_on_the_results": {"cautions": ["In this cell, some interpolated modes away from Γ are imaginary, and are left out."]}}, "dielectric_response": {"method": "Perturbation theory in r²SCAN+rVV10 by our DFT code, on a shifted 2×2×2 mesh, with the ions' part from the harmonic modes at Γ. One soft mode can dominate that part in a cell.", "known_error": "These weren't themselves checked against measurements. In 356 oxide cells both constants were a median 2% above those of a method in VASP, whose static constant erred by about 25% against measured oxides. That one was 1.6 to 1.8 times too high for five of nine films with much La or Zr, and only 0.4 to 0.6 of the four highest measured constants, those of Nb₂O₅, SrTa₂O₆, LaLuO₃ and a bismuth borate.", "electronic_dielectric_constant": 4.79, "static_dielectric_constant": 32.1, "mean_born_charges_e": {"Bi": 4.18, "O": -2.6, "Ta": 5.9, "Zr": 5.08}}, "run_times": ["r²SCAN+rVV10 relaxation, perturbation theory with a field and Allen–Feldman sums in our DFT code (102 atoms): 850 s on 16 vCPUs (AMD EPYC)."]}